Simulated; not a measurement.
{"material": "amorphous In₀.₅Mg₀.₅O₀.₇₆N₀.₃₃ on GaN", "family": "amorphous insulators on GaN and silicon carbide", "design": {"channel": "GaN", "host": "Mg", "guest": "In", "share": 0.5, "nitrogen": 0.3}, "what": "one periodic stack of amorphous In₀.₅Mg₀.₅O₀.₇₆N₀.₃₃ and GaN(0001), with two interfaces", "formula": "Ga120In33Mg33H18N143O57", "method": "Quenched from the melt with the learned potential PET-MAD, and partly relaxed in r²SCAN with the channel's inner planes held. The barriers use this stack's line-up, HSE06 edges for the channel, and dielectric-dependent PBE0 edges for the vibrating glass. The channel is two mirrored halves, whose backs are capped with hydrogen and face each other across a gap.", "check_against_measurements": {"summary": "Barriers for holes were compared with 18 photoemission values from three groups, mostly of simple oxides on GaN. A change of insulator within one group's values was 0.63 eV off, against 1.03 eV for predicting no change, but among the metal oxides alone it was hardly better than predicting no change. Barriers for electrons failed the same check (1.6 eV off, no better than no change), and oxynitrides, the interface's own dipole and the other properties are unchecked.", "properties": {"barrier for holes": {"bar": "missed, with an error in a change of 0.63 eV, where 0.5 was allowed and predicting no change gives 1.03", "least_change_taken_as_resolved": "0.65 eV"}}, "failed": {"barrier for electrons": "an error in a change of 1.63 eV, against a bar of 0.50 and 1.60 for predicting no change"}}, "known_limit": "Against 12 measured cases on GaN and SiC, ten of this method's conduction edges were within about 0.8 eV, as often high as low. MgO's was about 3 eV too low, and that of an oxide of Al and Ti 1.5 eV too high. So a change in the barrier for electrons between insulators was no better than predicting none.", "caveats": ["By our own rule, a cell is partly crystallised if its cations' strongest Bragg peak is over half a perfect crystal's. Glassy ones have 0.15 to 0.4 of it, and some lie between.", "The hybrid's gaps of these glasses can miss those of real films by about 2 eV either way. Silica's is 9.9 eV against a measured 8.9 (Afanas'ev and Stesmans, 2000), and MgO's barriers on GaN are 2.3 eV for holes and 0.1 for electrons, against a measured 1.2 and 2.8 (Supardan and colleagues, 2019)."], "why_null": "On GaN, this method put the conduction edge about 3 eV too low for MgO, and 1.5 eV too high for an oxide of Al and Ti, so it gives no barrier for electrons for insulators like those.", "against_photoemission": "This very pair wasn't compared. In the check's MgO on GaN, the insulator's conduction edge over the channel's valence edge is 2.91 eV below one group's measured value, and the barrier for holes is 1.12 eV above one group's measured value. Nitrogen moves the valence edge, and this design may miss by another amount.", "quench_ps": 13.8, "partly_crystallised": false, "strongest_bragg_peak_of_the_cations": 0.318, "barriers_ev": {"electrons": null, "holes": 0.854}, "r2scan_gap_at_one_k_point_ev": 0.069, "largest_force_left_ev_angstrom": 0.047, "structure_from_learned_potential": {"lattice_angstrom": [[9.567, 5.524, 0.0], [-9.567, 5.524, 0.0], [0.0, 0.0, 49.786]], "sites_fractional": [["Ga", 0.9956, 0.4964, 0.565], ["Ga", 0.1704, 0.834, 0.5662], ["Ga", 0.9981, 0.996, 0.5659], ["Ga", 0.1648, 0.3309, 0.5645], ["Ga", 0.3272, 0.6611, 0.5637], ["Ga", 0.3335, 0.1689, 0.5635], ["Ga", 0.5007, 0.5001, 0.5629], ["Ga", 0.6638, 0.8331, 0.5624], ["Ga", 0.4995, 0.9999, 0.5626], ["Ga", 0.666, 0.3336, 0.5634], ["Ga", 0.8389, 0.6691, 0.5643], ["Ga", 0.8339, 0.1669, 0.5648], ["N", 0.1639, 0.6649, 0.5509], ["N", 0.3342, 0.0022, 0.5508], ["N", 0.1649, 0.164, 0.5509], ["N", 0.3334, 0.4985, 0.5505], ["N", 0.4951, 0.8303, 0.5504], ["N", 0.4996, 0.3337, 0.5503], ["N", 0.6675, 0.6673, 0.5506], ["N", 0.8322, 0.999, 0.5509], ["N", 0.6667, 0.1665, 0.5507], ["N", 0.8311, 0.4987, 0.5501], ["N", 0.0051, 0.835, 0.5507], ["N", 0.9991, 0.3316, 0.5505], ["Ga", 0.1657, 0.6666, 0.5122], ["Ga", 0.3324, 0.9997, 0.5119], ["Ga", 0.1658, 0.166, 0.5121], ["Ga", 0.3329, 0.4996, 0.5116], ["Ga", 0.499, 0.8325, 0.5114], ["Ga", 0.5, 0.3332, 0.5114], ["Ga", 0.6674, 0.6667, 0.5117], ["Ga", 0.8343, 0.0005, 0.512], ["Ga", 0.6674, 0.167, 0.5117], ["Ga", 0.8336, 0.5002, 0.5117], ["Ga", 0.0012, 0.834, 0.5122], ["Ga", 1.0, 0.3335, 0.5119], ["N", 0.0, 0.5, 0.4985], ["N", 0.1667, 0.8333, 0.4985], ["N", 0.0, 0.0, 0.4985], ["N", 0.1667, 0.3333, 0.4985], ["N", 0.3333, 0.6667, 0.4985], ["N", 0.3333, 0.1667, 0.4985], ["N", 0.5, 0.5, 0.4985], ["N", 0.6667, 0.8333, 0.4985], ["N", 0.5, 0.0, 0.4985], ["N", 0.6667, 0.3333, 0.4985], ["N", 0.8333, 0.6667, 0.4985], ["N", 0.8333, 0.1667, 0.4985], ["Ga", 0.0, 0.5, 0.4592], ["Ga", 0.1667, 0.8333, 0.4592], ["Ga", 0.0, 0.0, 0.4592], ["Ga", 0.1667, 0.3333, 0.4592], ["Ga", 0.3333, 0.6667, 0.4592], ["Ga", 0.3333, 0.1667, 0.4592], ["Ga", 0.5, 0.5, 0.4592], ["Ga", 0.6667, 0.8333, 0.4592], ["Ga", 0.5, 0.0, 0.4592], ["Ga", 0.6667, 0.3333, 0.4592], ["Ga", 0.8333, 0.6667, 0.4592], ["Ga", 0.8333, 0.1667, 0.4592], ["N", 0.1667, 0.6667, 0.4464], ["N", 0.3333, 1.0, 0.4464], ["N", 0.1667, 0.1667, 0.4464], ["N", 0.3333, 0.5, 0.4464], ["N", 0.5, 0.8333, 0.4464], ["N", 0.5, 0.3333, 0.4464], ["N", 0.6667, 0.6667, 0.4464], ["N", 0.8333, 1.0, 0.4464], ["N", 0.6667, 0.1667, 0.4464], ["N", 0.8333, 0.5, 0.4464], ["N", 0.0, 0.8333, 0.4464], ["N", 1.0, 0.3333, 0.4464], ["Ga", 0.1667, 0.6667, 0.4071], ["Ga", 0.3333, 1.0, 0.4071], ["Ga", 0.1667, 0.1667, 0.4071], ["Ga", 0.3333, 0.5, 0.4071], ["Ga", 0.5, 0.8333, 0.4071], ["Ga", 0.5, 0.3333, 0.4071], ["Ga", 0.6667, 0.6667, 0.4071], ["Ga", 0.8333, 1.0, 0.4071], ["Ga", 0.6667, 0.1667, 0.4071], ["Ga", 0.8333, 0.5, 0.4071], ["Ga", 0.0, 0.8333, 0.4071], ["Ga", 1.0, 0.3333, 0.4071], ["N", 0.0, 0.5, 0.3942], ["N", 0.1667, 0.8333, 0.3942], ["N", 0.0, 0.0, 0.3942], ["N", 0.1667, 0.3333, 0.3942], ["N", 0.3333, 0.6667, 0.3942], ["N", 0.3333, 0.1667, 0.3942], ["N", 0.5, 0.5, 0.3942], ["N", 0.6667, 0.8333, 0.3942], ["N", 0.5, 0.0, 0.3942], ["N", 0.6667, 0.3333, 0.3942], ["N", 0.8333, 0.6667, 0.3942], ["N", 0.8333, 0.1667, 0.3942], ["Ga", 0.0, 0.5, 0.3549], ["Ga", 0.1667, 0.8333, 0.3549], ["Ga", 0.0, 0.0, 0.3549], ["Ga", 0.1667, 0.3333, 0.3549], ["Ga", 0.3333, 0.6667, 0.3549], ["Ga", 0.3333, 0.1667, 0.3549], ["Ga", 0.5, 0.5, 0.3549], ["Ga", 0.6667, 0.8333, 0.3549], ["Ga", 0.5, 0.0, 0.3549], ["Ga", 0.6667, 0.3333, 0.3549], ["Ga", 0.8333, 0.6667, 0.3549], ["Ga", 0.8333, 0.1667, 0.3549], ["N", 0.1667, 0.6667, 0.342], ["N", 0.3333, 1.0, 0.342], ["N", 0.1667, 0.1667, 0.342], ["N", 0.3333, 0.5, 0.342], ["N", 0.5, 0.8333, 0.342], ["N", 0.5, 0.3333, 0.342], ["N", 0.6667, 0.6667, 0.342], ["N", 0.8333, 1.0, 0.342], ["N", 0.6667, 0.1667, 0.342], ["N", 0.8333, 0.5, 0.342], ["N", 0.0, 0.8333, 0.342], ["N", 1.0, 0.3333, 0.342], ["H", 0.3333, 1.0, 0.3216], ["H", 0.1667, 0.1667, 0.3216], ["H", 0.3333, 0.5, 0.3216], ["H", 0.5, 0.8333, 0.3216], ["H", 0.6667, 0.6667, 0.3216], ["H", 0.6667, 0.1667, 0.3216], ["H", 0.8333, 0.5, 0.3216], ["H", 0.0, 0.8333, 0.3216], ["H", 1.0, 0.3333, 0.3216], ["Ga", 0.0011, 0.5016, 0.0009], ["Ga", 0.1683, 0.8329, 0.0001], ["Ga", 0.9974, 0.9953, 0.9996], ["Ga", 0.1598, 0.3297, 0.9996], ["Ga", 0.335, 0.6669, 0.9997], ["Ga", 0.3333, 0.1667, 0.9993], ["Ga", 0.4977, 0.4948, 0.9984], ["Ga", 0.6657, 0.8256, 0.9999], ["Ga", 0.5008, 0.998, 0.999], ["Ga", 0.6703, 0.3334, 0.0004], ["Ga", 0.8339, 0.6632, 0.9984], ["Ga", 0.8291, 0.1576, 0.001], ["N", 0.1684, 0.6667, 0.0134], ["N", 0.3357, 0.0, 0.0126], ["N", 0.1645, 0.165, 0.0125], ["N", 0.3296, 0.4961, 0.0124], ["N", 0.5017, 0.8332, 0.0127], ["N", 0.5015, 0.3316, 0.0127], ["N", 0.6652, 0.6598, 0.0126], ["N", 0.8311, 0.9933, 0.0135], ["N", 0.6646, 0.1627, 0.0132], ["N", 0.8343, 0.4994, 0.0135], ["N", 0.001, 0.8316, 0.013], ["N", 0.9947, 0.3297, 0.0131], ["Ga", 0.1673, 0.667, 0.0521], ["Ga", 0.334, 0.0002, 0.0517], ["Ga", 0.1664, 0.1664, 0.0516], ["Ga", 0.3331, 0.4995, 0.0515], ["Ga", 0.5005, 0.8337, 0.0517], ["Ga", 0.5002, 0.3335, 0.0517], ["Ga", 0.6666, 0.6654, 0.0515], ["Ga", 0.8332, 0.9988, 0.0522], ["Ga", 0.6661, 0.1659, 0.052], ["Ga", 0.8334, 0.5004, 0.0521], ["Ga", 1.0, 0.833, 0.0517], ["Ga", 0.9996, 0.333, 0.0521], ["N", 0.0, 0.5, 0.065], ["N", 0.1667, 0.8333, 0.065], ["N", 0.0, 0.0, 0.065], ["N", 0.1667, 0.3333, 0.065], ["N", 0.3333, 0.6667, 0.065], ["N", 0.3333, 0.1667, 0.065], ["N", 0.5, 0.5, 0.065], ["N", 0.6667, 0.8333, 0.065], ["N", 0.5, 0.0, 0.065], ["N", 0.6667, 0.3333, 0.065], ["N", 0.8333, 0.6667, 0.065], ["N", 0.8333, 0.1667, 0.065], ["Ga", 0.0, 0.5, 0.1043], ["Ga", 0.1667, 0.8333, 0.1043], ["Ga", 0.0, 0.0, 0.1043], ["Ga", 0.1667, 0.3333, 0.1043], ["Ga", 0.3333, 0.6667, 0.1043], ["Ga", 0.3333, 0.1667, 0.1043], ["Ga", 0.5, 0.5, 0.1043], ["Ga", 0.6667, 0.8333, 0.1043], ["Ga", 0.5, 0.0, 0.1043], ["Ga", 0.6667, 0.3333, 0.1043], ["Ga", 0.8333, 0.6667, 0.1043], ["Ga", 0.8333, 0.1667, 0.1043], ["N", 0.1667, 0.6667, 0.1172], ["N", 0.3333, 1.0, 0.1172], ["N", 0.1667, 0.1667, 0.1172], ["N", 0.3333, 0.5, 0.1172], ["N", 0.5, 0.8333, 0.1172], ["N", 0.5, 0.3333, 0.1172], ["N", 0.6667, 0.6667, 0.1172], ["N", 0.8333, 1.0, 0.1172], ["N", 0.6667, 0.1667, 0.1172], ["N", 0.8333, 0.5, 0.1172], ["N", 0.0, 0.8333, 0.1172], ["N", 1.0, 0.3333, 0.1172], ["Ga", 0.1667, 0.6667, 0.1565], ["Ga", 0.3333, 1.0, 0.1565], ["Ga", 0.1667, 0.1667, 0.1565], ["Ga", 0.3333, 0.5, 0.1565], ["Ga", 0.5, 0.8333, 0.1565], ["Ga", 0.5, 0.3333, 0.1565], ["Ga", 0.6667, 0.6667, 0.1565], ["Ga", 0.8333, 1.0, 0.1565], ["Ga", 0.6667, 0.1667, 0.1565], ["Ga", 0.8333, 0.5, 0.1565], ["Ga", 0.0, 0.8333, 0.1565], ["Ga", 1.0, 0.3333, 0.1565], ["N", 0.0, 0.5, 0.1694], ["N", 0.1667, 0.8333, 0.1694], ["N", 0.0, 0.0, 0.1694], ["N", 0.1667, 0.3333, 0.1694], ["N", 0.3333, 0.6667, 0.1694], ["N", 0.3333, 0.1667, 0.1694], ["N", 0.5, 0.5, 0.1694], ["N", 0.6667, 0.8333, 0.1694], ["N", 0.5, 0.0, 0.1694], ["N", 0.6667, 0.3333, 0.1694], ["N", 0.8333, 0.6667, 0.1694], ["N", 0.8333, 0.1667, 0.1694], ["Ga", 0.0, 0.5, 0.2087], ["Ga", 0.1667, 0.8333, 0.2087], ["Ga", 0.0, 0.0, 0.2087], ["Ga", 0.1667, 0.3333, 0.2087], ["Ga", 0.3333, 0.6667, 0.2087], ["Ga", 0.3333, 0.1667, 0.2087], ["Ga", 0.5, 0.5, 0.2087], ["Ga", 0.6667, 0.8333, 0.2087], ["Ga", 0.5, 0.0, 0.2087], ["Ga", 0.6667, 0.3333, 0.2087], ["Ga", 0.8333, 0.6667, 0.2087], ["Ga", 0.8333, 0.1667, 0.2087], ["N", 0.1667, 0.6667, 0.2215], ["N", 0.3333, 1.0, 0.2215], ["N", 0.1667, 0.1667, 0.2215], ["N", 0.3333, 0.5, 0.2215], ["N", 0.5, 0.8333, 0.2215], ["N", 0.5, 0.3333, 0.2215], ["N", 0.6667, 0.6667, 0.2215], ["N", 0.8333, 1.0, 0.2215], ["N", 0.6667, 0.1667, 0.2215], ["N", 0.8333, 0.5, 0.2215], ["N", 0.0, 0.8333, 0.2215], ["N", 1.0, 0.3333, 0.2215], ["H", 0.3333, 1.0, 0.242], ["H", 0.1667, 0.1667, 0.242], ["H", 0.3333, 0.5, 0.242], ["H", 0.5, 0.8333, 0.242], ["H", 0.6667, 0.6667, 0.242], ["H", 0.6667, 0.1667, 0.242], ["H", 0.8333, 0.5, 0.242], ["H", 0.0, 0.8333, 0.242], ["H", 1.0, 0.3333, 0.242], ["O", 0.1955, 0.38, 0.7575], ["O", 0.205, 0.1287, 0.7064], ["O", 0.2616, 0.7526, 0.8657], ["O", 0.0345, 0.1957, 0.6535], ["O", 0.1168, 0.8376, 0.7619], ["N", 0.9941, 0.9862, 0.6037], ["In", 0.0313, 0.036, 0.6829], ["In", 0.0026, 0.7313, 0.7261], ["In", 0.6325, 0.496, 0.8986], ["O", 0.3196, 0.5035, 0.9213], ["O", 0.0038, 0.0012, 0.8058], ["Mg", 0.1899, 0.3752, 0.6681], ["N", 0.983, 0.4926, 0.6022], ["In", 0.6853, 0.5749, 0.7806], ["N", 0.6537, 0.2991, 0.8074], ["Mg", 0.4962, 0.6538, 0.9428], ["O", 0.3248, 0.6514, 0.6013], ["In", 0.5342, 0.3361, 0.8357], ["O", 0.997, 0.4829, 0.7705], ["In", 0.4485, 0.712, 0.7898], ["O", 0.6941, 0.0266, 0.6514], ["N", 0.848, 0.1928, 0.8026], ["In", 0.4494, 0.9109, 0.7299], ["O", 0.2727, 0.4177, 0.7043], ["O", 0.692, 0.3265, 0.9638], ["In", 0.5098, 0.2532, 0.7409], ["N", 0.6792, 0.4392, 0.7517], ["O", 0.1794, 0.8346, 0.963], ["Mg", 0.0147, 0.6738, 0.9451], ["O", 0.8539, 0.6704, 0.9625], ["Mg", 0.5154, 0.9882, 0.6708], ["O", 0.8205, 0.142, 0.9639], ["O", 0.5023, 0.4986, 0.6009], ["O", 0.0549, 0.8578, 0.861], ["Mg", 0.9509, 0.8417, 0.7824], ["N", 0.8466, 0.6732, 0.6014], ["In", 0.0052, 0.337, 0.6204], ["O", 0.197, 0.3355, 0.8131], ["In", 0.0492, 0.3347, 0.7885], ["O", 0.6618, 0.8119, 0.9631], ["Mg", 0.5034, 0.3421, 0.6245], ["N", 0.3486, 0.7222, 0.7523], ["In", 0.1621, 0.6881, 0.7782], ["Mg", 0.1526, 0.809, 0.8924], ["In", 0.229, 0.7369, 0.6742], ["O", 0.1653, 0.6694, 0.919], ["Mg", 0.2278, 0.2614, 0.7322], ["O", 0.3481, 0.1853, 0.6013], ["O", 0.6893, 0.4795, 0.6482], ["Mg", 0.7095, 0.5846, 0.7237], ["Mg", 0.6496, 0.3272, 0.6748], ["In", 0.3359, 0.0119, 0.6227], ["N", 0.1871, 0.8335, 0.6039], ["Mg", 0.1468, 0.5703, 0.8446], ["N", 0.331, 0.2155, 0.851], ["N", 0.1752, 0.3366, 0.6019], ["N", 0.6735, 0.5252, 0.8569], ["In", 0.1575, 0.9922, 0.9414], ["O", 0.3272, 0.2227, 0.7628], ["Mg", 0.2909, 0.0286, 0.7733], ["In", 0.1571, 0.0289, 0.8332], ["In", 0.3656, 0.8576, 0.8305], ["O", 0.9987, 0.8205, 0.9162], ["N", 0.5672, 0.2798, 0.9046], ["In", 0.3411, 0.1586, 0.8917], ["O", 0.1304, 0.3241, 0.9621], ["O", 0.1132, 0.6192, 0.7091], ["In", 0.6146, 0.0917, 0.7925], ["O", 0.4778, 0.487, 0.9621], ["Mg", 0.6677, 0.9712, 0.9458], ["Mg", 0.7354, 0.2501, 0.8956], ["In", 0.8296, 0.1283, 0.6862], ["N", 0.2548, 0.6539, 0.8107], ["In", 0.661, 0.164, 0.6227], ["In", 0.6544, 0.6868, 0.8356], ["Mg", 0.8179, 0.4964, 0.6165], ["Mg", 0.8997, 0.6656, 0.8449], ["N", 0.8273, 0.1612, 0.603], ["N", 0.1582, 0.1499, 0.9124], ["In", 0.5937, 0.7821, 0.6771], ["O", 0.0073, 0.5061, 0.9636], ["O", 0.1694, 0.4462, 0.8693], ["Mg", 0.0185, 0.8279, 0.6201], ["Mg", 0.4762, 0.821, 0.6166], ["In", 0.3034, 0.6353, 0.8945], ["In", 0.5114, 0.1845, 0.9446], ["Mg", 0.3408, 0.4966, 0.6181], ["Mg", 0.9926, 0.2734, 0.8836], ["O", 0.5985, 0.6186, 0.6981], ["In", 0.2328, 0.5413, 0.7296], ["O", 0.6416, 0.8254, 0.6], ["O", 0.8064, 0.2075, 0.8645], ["N", 0.4191, 0.7801, 0.6563], ["O", 0.9589, 0.5297, 0.843], ["O", 0.3095, 0.9757, 0.9119], ["Mg", 0.2096, 0.3123, 0.8507], ["O", 0.3636, 0.3966, 0.6503], ["Mg", 0.4484, 0.4375, 0.6865], ["N", 0.515, 0.5666, 0.801], ["O", 0.8126, 0.3031, 0.6765], ["O", 0.6529, 0.3302, 0.6008], ["N", 0.7632, 0.8069, 0.6517], ["Mg", 0.3345, 0.1081, 0.6823], ["Mg", 0.7965, 0.3901, 0.7743], ["O", 0.8321, 0.7298, 0.7515], ["In", 0.8223, 0.328, 0.8325], ["O", 0.8352, 0.6963, 0.8097], ["Mg", 0.8584, 0.3269, 0.9514], ["Mg", 0.9645, 0.4971, 0.6794], ["N", 0.3308, 0.1681, 0.9614], ["Mg", 0.8212, 0.8032, 0.9422], ["O", 0.5006, 0.9934, 0.6002], ["N", 0.4858, 0.067, 0.7577], ["Mg", 0.9707, 0.1392, 0.9413], ["O", 0.0285, 0.6832, 0.6542], ["O", 0.4967, 0.295, 0.6999], ["Mg", 0.3342, 0.3759, 0.7861], ["O", 0.3436, 0.9365, 0.6957], ["Mg", 0.3408, 0.8345, 0.9404], ["O", 0.279, 0.9661, 0.8107], ["Mg", 0.6616, 0.8346, 0.8952], ["In", 0.8336, 0.6789, 0.6698], ["O", 0.5094, 0.9994, 0.96], ["O", 0.3403, 0.6769, 0.9631], ["In", 0.2999, 0.3257, 0.9416], ["O", 0.4923, 0.8085, 0.9142], ["N", 0.5619, 0.9053, 0.8129], ["N", 0.4993, 0.1505, 0.6504], ["O", 0.1788, 0.0311, 0.6521], ["O", 0.0271, 0.1384, 0.8596], ["Mg", 0.1512, 0.6462, 0.6192], ["In", 0.6769, 0.6688, 0.6178], ["In", 0.8531, 0.0396, 0.8308], ["N", 0.7639, 0.8679, 0.8587], ["O", 0.9856, 0.9895, 0.9626], ["O", 0.9625, 0.8386, 0.6976], ["O", 0.8406, 0.5559, 0.7014], ["In", 0.1619, 0.1638, 0.6216], ["O", 0.6113, 0.9508, 0.7029], ["O", 0.1219, 0.4976, 0.6552], ["Mg", 0.174, 0.5185, 0.9461], ["In", 0.8239, 0.9878, 0.6231], ["In", 0.9676, 0.9613, 0.8877], ["O", 0.9017, 0.2891, 0.9161], ["O", 0.8221, 0.9736, 0.9173], ["O", 0.6554, 0.6721, 0.9149]]}, "structure_after_r2scan": {"lattice_angstrom": [[9.567, 5.524, 0.0], [-9.567, 5.524, 0.0], [0.0, 0.0, 49.786]], "sites_fractional": [["Ga", 0.9974, 0.499, 0.5643], ["Ga", 0.1724, 0.8353, 0.5662], ["Ga", 0.9988, 0.9967, 0.565], ["Ga", 0.1656, 0.3323, 0.5638], ["Ga", 0.3289, 0.662, 0.5634], ["Ga", 0.3347, 0.1701, 0.563], ["Ga", 0.5027, 0.5013, 0.5625], ["Ga", 0.6649, 0.8349, 0.5622], ["Ga", 0.5014, 0.0014, 0.5623], ["Ga", 0.667, 0.3351, 0.5631], ["Ga", 0.8429, 0.6728, 0.5637], ["Ga", 0.8355, 0.1691, 0.5646], ["N", 0.1658, 0.6666, 0.551], ["N", 0.3356, 0.0035, 0.551], ["N", 0.1655, 0.165, 0.551], ["N", 0.335, 0.4994, 0.5505], ["N", 0.4964, 0.8314, 0.5505], ["N", 0.501, 0.3349, 0.5503], ["N", 0.6702, 0.6693, 0.551], ["N", 0.8334, 0.001, 0.551], ["N", 0.6687, 0.1687, 0.5508], ["N", 0.8324, 0.5013, 0.5503], ["N", 0.0079, 0.8374, 0.5505], ["N", 0.0002, 0.334, 0.5504], ["Ga", 0.1662, 0.667, 0.5119], ["Ga", 0.3326, 0.9998, 0.5117], ["Ga", 0.1661, 0.1662, 0.5117], ["Ga", 0.3332, 0.4998, 0.5114], ["Ga", 0.499, 0.8327, 0.5112], ["Ga", 0.5001, 0.3333, 0.5112], ["Ga", 0.6677, 0.667, 0.5115], ["Ga", 0.8342, 0.0008, 0.5117], ["Ga", 0.6675, 0.1672, 0.5115], ["Ga", 0.8336, 0.5005, 0.5114], ["Ga", 0.0018, 0.8343, 0.5118], ["Ga", 1.0, 0.3337, 0.5116], ["N", 0.0, 0.5, 0.4985], ["N", 0.1667, 0.8333, 0.4985], ["N", 0.0, 0.0, 0.4985], ["N", 0.1667, 0.3333, 0.4985], ["N", 0.3333, 0.6667, 0.4985], ["N", 0.3333, 0.1667, 0.4985], ["N", 0.5, 0.5, 0.4985], ["N", 0.6667, 0.8333, 0.4985], ["N", 0.5, 0.0, 0.4985], ["N", 0.6667, 0.3333, 0.4985], ["N", 0.8333, 0.6667, 0.4985], ["N", 0.8333, 0.1667, 0.4985], ["Ga", 0.0, 0.5, 0.4592], ["Ga", 0.1667, 0.8333, 0.4592], ["Ga", 0.0, 0.0, 0.4592], ["Ga", 0.1667, 0.3333, 0.4592], ["Ga", 0.3333, 0.6667, 0.4592], ["Ga", 0.3333, 0.1667, 0.4592], ["Ga", 0.5, 0.5, 0.4592], ["Ga", 0.6667, 0.8333, 0.4592], ["Ga", 0.5, 0.0, 0.4592], ["Ga", 0.6667, 0.3333, 0.4592], ["Ga", 0.8333, 0.6667, 0.4592], ["Ga", 0.8333, 0.1667, 0.4592], ["N", 0.1667, 0.6667, 0.4464], ["N", 0.3333, 1.0, 0.4464], ["N", 0.1667, 0.1667, 0.4464], ["N", 0.3333, 0.5, 0.4464], ["N", 0.5, 0.8333, 0.4464], ["N", 0.5, 0.3333, 0.4464], ["N", 0.6667, 0.6667, 0.4464], ["N", 0.8333, 1.0, 0.4464], ["N", 0.6667, 0.1667, 0.4464], ["N", 0.8333, 0.5, 0.4464], ["N", 0.0, 0.8333, 0.4464], ["N", 1.0, 0.3333, 0.4464], ["Ga", 0.1667, 0.6667, 0.4071], ["Ga", 0.3333, 1.0, 0.4071], ["Ga", 0.1667, 0.1667, 0.4071], ["Ga", 0.3333, 0.5, 0.4071], ["Ga", 0.5, 0.8333, 0.4071], ["Ga", 0.5, 0.3333, 0.4071], ["Ga", 0.6667, 0.6667, 0.4071], ["Ga", 0.8333, 1.0, 0.4071], ["Ga", 0.6667, 0.1667, 0.4071], ["Ga", 0.8333, 0.5, 0.4071], ["Ga", 0.0, 0.8333, 0.4071], ["Ga", 1.0, 0.3333, 0.4071], ["N", 0.0, 0.5, 0.3942], ["N", 0.1667, 0.8333, 0.3942], ["N", 0.0, 0.0, 0.3942], ["N", 0.1667, 0.3333, 0.3942], ["N", 0.3333, 0.6667, 0.3942], ["N", 0.3333, 0.1667, 0.3942], ["N", 0.5, 0.5, 0.3942], ["N", 0.6667, 0.8333, 0.3942], ["N", 0.5, 0.0, 0.3942], ["N", 0.6667, 0.3333, 0.3942], ["N", 0.8333, 0.6667, 0.3942], ["N", 0.8333, 0.1667, 0.3942], ["Ga", 0.0, 0.5, 0.3549], ["Ga", 0.1667, 0.8333, 0.3549], ["Ga", 0.0, 0.0, 0.3549], ["Ga", 0.1667, 0.3333, 0.3549], ["Ga", 0.3333, 0.6667, 0.3549], ["Ga", 0.3333, 0.1667, 0.3549], ["Ga", 0.5, 0.5, 0.3549], ["Ga", 0.6667, 0.8333, 0.3549], ["Ga", 0.5, 0.0, 0.3549], ["Ga", 0.6667, 0.3333, 0.3549], ["Ga", 0.8333, 0.6667, 0.3549], ["Ga", 0.8333, 0.1667, 0.3549], ["N", 0.1667, 0.6667, 0.342], ["N", 0.3333, 1.0, 0.342], ["N", 0.1667, 0.1667, 0.342], ["N", 0.3333, 0.5, 0.342], ["N", 0.5, 0.8333, 0.342], ["N", 0.5, 0.3333, 0.342], ["N", 0.6667, 0.6667, 0.342], ["N", 0.8333, 1.0, 0.342], ["N", 0.6667, 0.1667, 0.342], ["N", 0.8333, 0.5, 0.342], ["N", 0.0, 0.8333, 0.342], ["N", 1.0, 0.3333, 0.342], ["H", 0.3333, 1.0, 0.3216], ["H", 0.1667, 0.1667, 0.3216], ["H", 0.3333, 0.5, 0.3216], ["H", 0.5, 0.8333, 0.3216], ["H", 0.6667, 0.6667, 0.3216], ["H", 0.6667, 0.1667, 0.3216], ["H", 0.8333, 0.5, 0.3216], ["H", 0.0, 0.8333, 0.3216], ["H", 1.0, 0.3333, 0.3216], ["Ga", 0.0007, 0.5031, 0.001], ["Ga", 0.168, 0.8344, 0.0004], ["Ga", 0.9968, 0.9964, 0.0002], ["Ga", 0.1595, 0.3317, 1.0], ["Ga", 0.3347, 0.6685, 1.0], ["Ga", 0.3321, 0.1682, 0.9996], ["Ga", 0.4979, 0.4972, 0.9987], ["Ga", 0.6654, 0.8278, 0.0001], ["Ga", 0.5007, 0.9999, 0.9992], ["Ga", 0.6693, 0.3347, 0.0005], ["Ga", 0.8334, 0.6646, 0.9986], ["Ga", 0.8297, 0.1605, 0.001], ["N", 0.1681, 0.6681, 0.0133], ["N", 0.3355, 0.0019, 0.0124], ["N", 0.1639, 0.1666, 0.0125], ["N", 0.3298, 0.4978, 0.0124], ["N", 0.5013, 0.8349, 0.0127], ["N", 0.5008, 0.3331, 0.0126], ["N", 0.6653, 0.6619, 0.0125], ["N", 0.8311, 0.9956, 0.0134], ["N", 0.6648, 0.1645, 0.0131], ["N", 0.8338, 0.5006, 0.0133], ["N", 0.0006, 0.8326, 0.013], ["N", 0.9949, 0.3319, 0.0131], ["Ga", 0.1671, 0.6671, 0.0522], ["Ga", 0.334, 0.0004, 0.0518], ["Ga", 0.1663, 0.1667, 0.0518], ["Ga", 0.3331, 0.4997, 0.0516], ["Ga", 0.5004, 0.834, 0.0519], ["Ga", 0.5002, 0.3337, 0.0518], ["Ga", 0.6667, 0.6657, 0.0516], ["Ga", 0.8331, 0.9992, 0.0522], ["Ga", 0.666, 0.1662, 0.0521], ["Ga", 0.8333, 0.5006, 0.0521], ["Ga", 0.9998, 0.8329, 0.0519], ["Ga", 0.9995, 0.3333, 0.0522], ["N", 0.0, 0.5, 0.065], ["N", 0.1667, 0.8333, 0.065], ["N", 0.0, 0.0, 0.065], ["N", 0.1667, 0.3333, 0.065], ["N", 0.3333, 0.6667, 0.065], ["N", 0.3333, 0.1667, 0.065], ["N", 0.5, 0.5, 0.065], ["N", 0.6667, 0.8333, 0.065], ["N", 0.5, 0.0, 0.065], ["N", 0.6667, 0.3333, 0.065], ["N", 0.8333, 0.6667, 0.065], ["N", 0.8333, 0.1667, 0.065], ["Ga", 0.0, 0.5, 0.1043], ["Ga", 0.1667, 0.8333, 0.1043], ["Ga", 0.0, 0.0, 0.1043], ["Ga", 0.1667, 0.3333, 0.1043], ["Ga", 0.3333, 0.6667, 0.1043], ["Ga", 0.3333, 0.1667, 0.1043], ["Ga", 0.5, 0.5, 0.1043], ["Ga", 0.6667, 0.8333, 0.1043], ["Ga", 0.5, 0.0, 0.1043], ["Ga", 0.6667, 0.3333, 0.1043], ["Ga", 0.8333, 0.6667, 0.1043], ["Ga", 0.8333, 0.1667, 0.1043], ["N", 0.1667, 0.6667, 0.1172], ["N", 0.3333, 1.0, 0.1172], ["N", 0.1667, 0.1667, 0.1172], ["N", 0.3333, 0.5, 0.1172], ["N", 0.5, 0.8333, 0.1172], ["N", 0.5, 0.3333, 0.1172], ["N", 0.6667, 0.6667, 0.1172], ["N", 0.8333, 1.0, 0.1172], ["N", 0.6667, 0.1667, 0.1172], ["N", 0.8333, 0.5, 0.1172], ["N", 0.0, 0.8333, 0.1172], ["N", 1.0, 0.3333, 0.1172], ["Ga", 0.1667, 0.6667, 0.1565], ["Ga", 0.3333, 1.0, 0.1565], ["Ga", 0.1667, 0.1667, 0.1565], ["Ga", 0.3333, 0.5, 0.1565], ["Ga", 0.5, 0.8333, 0.1565], ["Ga", 0.5, 0.3333, 0.1565], ["Ga", 0.6667, 0.6667, 0.1565], ["Ga", 0.8333, 1.0, 0.1565], ["Ga", 0.6667, 0.1667, 0.1565], ["Ga", 0.8333, 0.5, 0.1565], ["Ga", 0.0, 0.8333, 0.1565], ["Ga", 1.0, 0.3333, 0.1565], ["N", 0.0, 0.5, 0.1694], ["N", 0.1667, 0.8333, 0.1694], ["N", 0.0, 0.0, 0.1694], ["N", 0.1667, 0.3333, 0.1694], ["N", 0.3333, 0.6667, 0.1694], ["N", 0.3333, 0.1667, 0.1694], ["N", 0.5, 0.5, 0.1694], ["N", 0.6667, 0.8333, 0.1694], ["N", 0.5, 0.0, 0.1694], ["N", 0.6667, 0.3333, 0.1694], ["N", 0.8333, 0.6667, 0.1694], ["N", 0.8333, 0.1667, 0.1694], ["Ga", 0.0, 0.5, 0.2087], ["Ga", 0.1667, 0.8333, 0.2087], ["Ga", 0.0, 0.0, 0.2087], ["Ga", 0.1667, 0.3333, 0.2087], ["Ga", 0.3333, 0.6667, 0.2087], ["Ga", 0.3333, 0.1667, 0.2087], ["Ga", 0.5, 0.5, 0.2087], ["Ga", 0.6667, 0.8333, 0.2087], ["Ga", 0.5, 0.0, 0.2087], ["Ga", 0.6667, 0.3333, 0.2087], ["Ga", 0.8333, 0.6667, 0.2087], ["Ga", 0.8333, 0.1667, 0.2087], ["N", 0.1667, 0.6667, 0.2215], ["N", 0.3333, 1.0, 0.2215], ["N", 0.1667, 0.1667, 0.2215], ["N", 0.3333, 0.5, 0.2215], ["N", 0.5, 0.8333, 0.2215], ["N", 0.5, 0.3333, 0.2215], ["N", 0.6667, 0.6667, 0.2215], ["N", 0.8333, 1.0, 0.2215], ["N", 0.6667, 0.1667, 0.2215], ["N", 0.8333, 0.5, 0.2215], ["N", 0.0, 0.8333, 0.2215], ["N", 1.0, 0.3333, 0.2215], ["H", 0.3333, 1.0, 0.242], ["H", 0.1667, 0.1667, 0.242], ["H", 0.3333, 0.5, 0.242], ["H", 0.5, 0.8333, 0.242], ["H", 0.6667, 0.6667, 0.242], ["H", 0.6667, 0.1667, 0.242], ["H", 0.8333, 0.5, 0.242], ["H", 0.0, 0.8333, 0.242], ["H", 1.0, 0.3333, 0.242], ["O", 0.1933, 0.3893, 0.7566], ["O", 0.2067, 0.1448, 0.7043], ["O", 0.2636, 0.7645, 0.866], ["O", 0.0339, 0.1928, 0.6529], ["O", 0.1183, 0.8483, 0.7623], ["N", 0.9911, 0.983, 0.6033], ["In", 0.0291, 0.0391, 0.6825], ["In", 0.003, 0.7376, 0.727], ["In", 0.6301, 0.5026, 0.8999], ["O", 0.3194, 0.5072, 0.9209], ["O", 0.9963, 0.0121, 0.8058], ["Mg", 0.1891, 0.3751, 0.6684], ["N", 0.9847, 0.4973, 0.6019], ["In", 0.6835, 0.5806, 0.7814], ["N", 0.6503, 0.3146, 0.8074], ["Mg", 0.4957, 0.6592, 0.9431], ["O", 0.3268, 0.6499, 0.6013], ["In", 0.5312, 0.3469, 0.8367], ["O", 0.9981, 0.4957, 0.7706], ["In", 0.4541, 0.7281, 0.7908], ["O", 0.6969, 0.0337, 0.6519], ["N", 0.8436, 0.2062, 0.8019], ["In", 0.4512, 0.9221, 0.7302], ["O", 0.28, 0.4312, 0.7039], ["O", 0.6878, 0.3277, 0.9636], ["In", 0.5087, 0.2634, 0.7406], ["N", 0.6784, 0.4482, 0.7517], ["O", 0.1786, 0.8375, 0.9631], ["Mg", 0.0134, 0.6767, 0.9451], ["O", 0.8526, 0.6727, 0.9624], ["Mg", 0.5173, 0.9975, 0.6709], ["O", 0.8235, 0.1487, 0.9637], ["O", 0.5072, 0.501, 0.6009], ["O", 0.0556, 0.8712, 0.8611], ["Mg", 0.9487, 0.8513, 0.7829], ["N", 0.8615, 0.6872, 0.6015], ["In", 0.0064, 0.3399, 0.6212], ["O", 0.1936, 0.3487, 0.8124], ["In", 0.0441, 0.3387, 0.787], ["O", 0.6614, 0.8177, 0.9631], ["Mg", 0.5051, 0.3432, 0.6241], ["N", 0.3525, 0.7335, 0.7526], ["In", 0.1657, 0.6989, 0.7782], ["Mg", 0.1532, 0.8181, 0.8925], ["In", 0.2306, 0.752, 0.6744], ["O", 0.1651, 0.6754, 0.919], ["Mg", 0.2284, 0.2713, 0.7316], ["O", 0.3479, 0.1864, 0.6011], ["O", 0.6922, 0.4877, 0.6479], ["Mg", 0.7107, 0.5939, 0.7242], ["Mg", 0.6505, 0.3333, 0.6745], ["In", 0.3422, 0.0147, 0.6221], ["N", 0.191, 0.8345, 0.6042], ["Mg", 0.1503, 0.5846, 0.8442], ["N", 0.3261, 0.2266, 0.8513], ["N", 0.1715, 0.334, 0.6015], ["N", 0.6725, 0.5344, 0.858], ["In", 0.1561, 0.9941, 0.9418], ["O", 0.3257, 0.2339, 0.7622], ["Mg", 0.2903, 0.0402, 0.7735], ["In", 0.1512, 0.0417, 0.833], ["In", 0.3658, 0.8751, 0.8312], ["O", 0.9972, 0.8252, 0.9161], ["N", 0.5598, 0.2856, 0.9044], ["In", 0.3355, 0.1668, 0.8917], ["O", 0.1308, 0.3275, 0.9621], ["O", 0.1184, 0.6299, 0.7088], ["In", 0.611, 0.1067, 0.7926], ["O", 0.4792, 0.4924, 0.962], ["Mg", 0.6699, 0.9787, 0.9461], ["Mg", 0.7256, 0.2568, 0.8941], ["In", 0.8284, 0.1357, 0.6872], ["N", 0.2617, 0.6748, 0.811], ["In", 0.6637, 0.1687, 0.6224], ["In", 0.6558, 0.696, 0.8363], ["Mg", 0.8203, 0.5009, 0.6172], ["Mg", 0.9017, 0.6789, 0.8454], ["N", 0.8319, 0.167, 0.6032], ["N", 0.153, 0.1524, 0.9129], ["In", 0.5959, 0.7928, 0.6768], ["O", 0.0061, 0.5085, 0.9635], ["O", 0.1678, 0.4575, 0.8691], ["Mg", 0.032, 0.8341, 0.6236], ["Mg", 0.4769, 0.822, 0.6162], ["In", 0.3033, 0.6428, 0.8945], ["In", 0.5079, 0.1856, 0.9444], ["Mg", 0.3424, 0.4937, 0.6172], ["Mg", 0.9862, 0.2867, 0.8827], ["O", 0.6047, 0.6277, 0.6969], ["In", 0.2409, 0.5551, 0.7293], ["O", 0.6452, 0.8283, 0.6002], ["O", 0.8002, 0.217, 0.8627], ["N", 0.4186, 0.7898, 0.6562], ["O", 0.9625, 0.5447, 0.8425], ["O", 0.3093, 0.9854, 0.9118], ["Mg", 0.2045, 0.3226, 0.85], ["O", 0.3614, 0.3939, 0.6498], ["Mg", 0.4517, 0.4458, 0.6858], ["N", 0.5143, 0.5769, 0.8016], ["O", 0.8144, 0.3112, 0.6763], ["O", 0.658, 0.3367, 0.6008], ["N", 0.7632, 0.811, 0.6514], ["Mg", 0.336, 0.1171, 0.6815], ["Mg", 0.7973, 0.3989, 0.7738], ["O", 0.8336, 0.7377, 0.7518], ["In", 0.8229, 0.3459, 0.8315], ["O", 0.8334, 0.706, 0.8102], ["Mg", 0.8548, 0.3309, 0.9509], ["Mg", 0.9679, 0.505, 0.6799], ["N", 0.3288, 0.172, 0.9613], ["Mg", 0.8204, 0.8072, 0.9427], ["O", 0.5061, 0.9969, 0.6], ["N", 0.4838, 0.0778, 0.7577], ["Mg", 0.9737, 0.141, 0.9424], ["O", 0.0287, 0.6887, 0.6545], ["O", 0.4984, 0.3031, 0.6993], ["Mg", 0.3324, 0.3878, 0.7858], ["O", 0.3464, 0.949, 0.6957], ["Mg", 0.3402, 0.8369, 0.9411], ["O", 0.2803, 0.9843, 0.8112], ["Mg", 0.6601, 0.8403, 0.8958], ["In", 0.8306, 0.684, 0.671], ["O", 0.5085, 0.0023, 0.96], ["O", 0.339, 0.6789, 0.9632], ["In", 0.3015, 0.332, 0.9421], ["O", 0.4891, 0.8118, 0.9143], ["N", 0.5659, 0.9244, 0.8139], ["N", 0.5017, 0.158, 0.6498], ["O", 0.1752, 0.0248, 0.6511], ["O", 0.0215, 0.15, 0.8597], ["Mg", 0.1577, 0.6473, 0.6195], ["In", 0.6812, 0.6714, 0.6177], ["In", 0.8413, 0.0506, 0.8316], ["N", 0.7612, 0.8779, 0.8593], ["O", 0.9847, 0.9904, 0.9629], ["O", 0.9664, 0.8455, 0.6978], ["O", 0.8435, 0.5634, 0.7021], ["In", 0.1639, 0.1635, 0.6215], ["O", 0.6129, 0.9602, 0.7031], ["O", 0.1183, 0.4945, 0.6544], ["Mg", 0.1734, 0.5218, 0.9462], ["In", 0.824, 0.9912, 0.6236], ["In", 0.9657, 0.9709, 0.8879], ["O", 0.8914, 0.3018, 0.9145], ["O", 0.8213, 0.9806, 0.9178], ["O", 0.6556, 0.68, 0.9154]]}, "definitions": "The barrier for holes is the channel's valence edge less the insulator's, and that for electrons is the insulator's conduction edge less the channel's. By our own rule, the glass's valence edge passes over one filled level for every 20 anions, which in oxides usually puts it 0.2 to 0.7 eV under the highest, and with nitrogen can put it further. Its conduction edge passes over up to as many empty levels that are spread over fewer than ten atoms.", "run_times": ["r²SCAN and HSE06 on the channel's crystal (4 atoms): 11 s on 16 vCPUs (Intel Xeon).", "melt, quench and vibrations of the glass with PET-MAD, 6 runs (129 atoms): 2,759 to 9,481 s each on 4 vCPUs (AMD EPYC).", "r²SCAN relaxation of the glass in the DFT code, with no result, 2 runs: 145 to 755 s each on 16 vCPUs (AMD EPYC).", "r²SCAN relaxation of the glass in the DFT code, 4 runs (129 atoms): 203 to 633 s each on 16 vCPUs (AMD EPYC, Intel Xeon).", "levels of the glass in the DFT code, once with HSE06 and twice with dielectric-dependent PBE0, 4 runs (129 atoms): 451 to 927 s each on 16 vCPUs (AMD EPYC, Intel Xeon).", "melt and quench of the insulator on the channel with PET-MAD, 10 runs (314 atoms): 1,053 to 3,065 s each on 16 vCPUs (AMD EPYC, Intel Xeon).", "r²SCAN relaxation of the stack in the DFT code, 10 runs (404 atoms): 424 to 1,128 s each on 16 vCPUs (AMD EPYC, Intel Xeon)."]}